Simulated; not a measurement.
{"formula": "YAgTe2", "space_group": "P-42_1m", "property": "spin–orbit splittings at the band edges", "method": {"name": "r²SCAN with spin–orbit coupling", "program": "dft", "known_error": "In our tests on 11 semiconductors with no atom heavier than tellurium, r²SCAN's split-off energies were typically 5% under the measured ones (in Carrier and Wei, arXiv:cond-mat/0403409), while its gaps are usually too narrow, and its spin splittings have had only one test against measurement (Sakano et al., arXiv:1205.3005)."}, "notes": ["The bands, and so the gap, were made self-consistent with spin–orbit coupling, with no atom moved.", "Coordinates of k are in the reciprocal axes of the conventional cell.", "The remaining notes are on the crystal's structure and ground state.", "r²SCAN+rVV10 puts Cu's and Ag's filled d levels too high, so such a compound's gap is typically 0.6 to 1.1 eV too narrow, and can close."], "caution": "The crystal's structure or ground state is in some doubt; see the notes after the results.", "values": {"r²SCAN_gap_without_the_coupling_eV": 1.09, "r²SCAN_gap_with_the_coupling_eV": 1.06, "valence_top_at": "Γ", "conduction_bottom_at": "near k = (0, 0, 0.05)", "valence_spin_splitting_meV": 1, "valence_spin_splitting_coefficient_α_eV_Å": 0.11, "conduction_spin_splitting_meV": 0}, "structure": {"cell": {"a": 7.112, "c": 4.634}, "sites": [["Ag", "2a", 0, 0, 0], ["Y", "2c", 0, 0.5, 0.2], ["Te", "4e", 0.2026, 0.7026, 0.7127]], "relaxed_in": "r²SCAN+rVV10", "starting_structure": "a calculated one from the Materials Project"}, "ground_state": {"method": "r²SCAN+rVV10", "program": "dft", "energy_above_hull_meV_per_atom": 2, "magnetic_order": "none"}, "notes_on_the_results": {"notes": ["Without the coupling, neither edge is a threefold level that lies clear of the other bands, so no split-off energy is given.", "Spins at the valence edge: the band's two branches lie within 1 meV of each other. Near Γ they part by 2αk, with a linear coefficient α of 0.11 eV Å across [0 0 1] and next to nothing along it. The two branches carry next to no spin.", "Spins at the conduction edge: the band's two branches lie within 1 meV of each other. The edge lies 0.064 Å⁻¹ from Γ, where time reversal makes them meet, and 31 meV lower than the band there. That is more than the splitting, so the edge has been moved by something else, and no Rashba coefficient describes it. Close to Γ the band's branches part by 2αk, with α of 0.07 eV Å across [0 0 1] and next to nothing along it, which doesn't count as the edge's.", "The remaining notes are on the crystal's structure and ground state.", "Only estimates put some other structures of this formula higher, so one may still be lower. They rest on stored DFT results in the DFT code's r²SCAN, shifted by a fit to the scale of the DFT code's r²SCAN+rVV10. Only the shift depends on structures that a learned potential relaxed."]}, "run_times": {"this_property": ["r²SCAN single point, 2 runs (8 atoms): 8 s (48 k-points) and 8 s (160 k-points) on 4 vCPUs.", "r²SCAN single point with band energies, 4 runs (8 atoms, 48 k-points): from 7 s (bands at 3 k-points) to 19 s (bands at 46 k-points) on 4 vCPUs (AMD EPYC), summing to 40 s.", "r²SCAN+SOC single point with band energies (8 atoms, 48 k-points, with a search for the band edges): 1.8 min on 16 vCPUs (AMD EPYC).", "Together these used 33 vCPU-minutes."]}}